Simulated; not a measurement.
{"series": "Single impacts of Ar at 50 eV on TiN(111), with a full layer of NH in the places of the next N, along the normal", "what_changes": "the aim", "about": "These values are gathered from the members' own records, and the series may have further members that aren't given here. A pair of members is compared in the methods that have both. The methods disagree on it if two put it in opposite orders, each by more than any stated margin, and it's otherwise too close to tell if one is within that margin. Signs are counted likewise. A percentage is null where the mean size is within the margin. Agreement between methods doesn't show that they're right.", "quantities": [{"quantity": "the share of its energy that the projectile takes away, in %", "methods_and_checks": ["Each value is from one trajectory of a neutral atom into a slab at rest, by Born–Oppenheimer dynamics in VASP in the functional that is named. It hasn't been checked against measurements. The periodic cells are small, which can change what leaves and the damage. Such cells were tested against much larger ones with Ar, on a learned potential. Where either cell lost an atom off its top, both lost as many in about 70%. The counts of broken bonds differed by 28% of their mean. Bonds are judged by distance."], "members": [{"member": "a point 0.1 Å from the highest Ti atom", "note": "In r²SCAN: The Ar is reflected, and keeps 3.00 eV (6.0% of its energy). Nothing else leaves within 436 fs. No bond is left broken or new. Its own record lists a doubt.", "r²SCAN": 6.0}, {"member": "point 1 of an evenly scattered sequence", "note": "In r²SCAN: The Ar is reflected, and keeps 6.92 eV (13.8% of its energy). Nothing else leaves within 349 fs. No bond is left broken or new.", "r²SCAN": 13.8}]}, {"quantity": "the projectile's greatest depth beneath the host's highest atom, in Å", "methods_and_checks": ["Each value is from one trajectory of a neutral atom into a slab at rest, by Born–Oppenheimer dynamics in VASP in the functional that is named. It hasn't been checked against measurements."], "members": [{"member": "a point 0.1 Å from the highest Ti atom", "note": "Its own record lists a doubt.", "r²SCAN": -0.08}, {"member": "point 1 of an evenly scattered sequence", "r²SCAN": 0.52}]}, {"quantity": "the greatest kinetic energy of any of the slab's atoms, in eV", "methods_and_checks": ["Each value is from one trajectory of a neutral atom into a slab at rest, by Born–Oppenheimer dynamics in VASP in the functional that is named. It hasn't been checked against measurements."], "members": [{"member": "a point 0.1 Å from the highest Ti atom", "note": "Its own record lists a doubt.", "r²SCAN": 28.42}, {"member": "point 1 of an evenly scattered sequence", "r²SCAN": 15.76}]}, {"quantity": "the potential energy at the step with the greatest force on the projectile, in eV", "methods_and_checks": ["Single points in VASP on structures from one r²SCAN trajectory for each member, counted from the slab at rest and the projectile far away. All the methods share those structures, and what an impact leaves is partly chance, so their agreement doesn't make a jump between members a trend. No such energy has been checked against a measurement."], "members": [{"member": "a point 0.1 Å from the highest Ti atom", "note": "Its own record lists a doubt.", "r²SCAN": 31.73, "r²SCAN+rVV10": 31.5, "PBEsol": 30.11, "RPBE": 32.43}, {"member": "point 1 of an evenly scattered sequence", "r²SCAN": 27.51, "r²SCAN+rVV10": 27.27, "PBEsol": 25.73, "RPBE": 28.17}], "agreement": {"margin": 0.2, "all methods": {"on_each_member's_sign": {"agree": 2, "disagree": 0}, "on_each_pair's_order": {"agree": 1, "disagree": 0}}, "r²SCAN+rVV10 against r²SCAN": {"on_each_member's_sign": {"agree": 2, "disagree": 0}, "on_each_pair's_order": {"agree": 1, "disagree": 0}, "mean_difference": -0.235, "mean_absolute_difference_as_percent_of_the_mean_size": 0.8, "mean_absolute_difference_in_changes_between_members_as_percent_of_their_mean_size": 0.2}, "PBEsol against r²SCAN": {"on_each_member's_sign": {"agree": 2, "disagree": 0}, "on_each_pair's_order": {"agree": 1, "disagree": 0}, "mean_difference": -1.7, "mean_absolute_difference_as_percent_of_the_mean_size": 5.7, "mean_absolute_difference_in_changes_between_members_as_percent_of_their_mean_size": 3.8}, "RPBE against r²SCAN": {"on_each_member's_sign": {"agree": 2, "disagree": 0}, "on_each_pair's_order": {"agree": 1, "disagree": 0}, "mean_difference": 0.68, "mean_absolute_difference_as_percent_of_the_mean_size": 2.3, "mean_absolute_difference_in_changes_between_members_as_percent_of_their_mean_size": 0.9}}}]}